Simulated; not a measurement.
{"formula": "BaPd2In2", "space_group": "I4/mmm", "property": "orbital make-up of the electronic states", "method": {"name": "r²SCAN, with Löwdin's projections of the states", "program": "our DFT code", "known_error": "In our tests on 61 crystals, our DFT code and VASP agreed within 0.05 eV on a centre and 1 point on a share nine times in ten, but another choice of orbitals often changes a share by 10 to 60% of itself, and typically moves a centre by 0.1 eV, or by 0.3 for an early metal's d and 0.7 for a metal's p."}, "notes": ["Our DFT code projects the states on free atoms' orbitals, made orthogonal by Löwdin's method, and our own script averages over energy, so counts and shares are approximate.", "A shell's centre is the mean energy of the middle 80% of its filled states, over all its element's atoms, and its marks are the means around their 10% and 90% points. Its count includes its share of the bonds, so a formally empty shell has one too.", "Energies are from the Fermi level, and states are counted down to −12 eV, or −17 for Ba 5p, In 5s and In 5p. A shell may have gaps between its marks, so its centre is a mean and needn't be a level. Weight in a distant band can pull a mark far out, and the centre too.", "Densities of states are of both spins, and are converged to about 5%, except beside narrow peaks and in dips. Those at the Fermi level are averaged over about 0.1 eV, so beside a steep edge they take in its tail.", "The rest of the states lies in shells that aren't named, such as most elements' outer s, or in no orbital, as between the atoms. Most metals' empty p shells aren't projected on, so their neighbours' counts and shares take in part of that weight.", "The empty d shell of Ba is projected on for the shares, and not for the counts.", "The d shell of Ba is wide enough to take in part of the neighbours' states, so its weight at the Fermi level can be too high.", "These states are calculated without spin–orbit coupling, which would split Ba 5p and In 5p."], "caution": "The crystal's structure or ground state is in some doubt; see the notes after the results.", "values": {"filled_shells": {"Ba 5p": {"electrons_per_atom": 5.9, "centre_eV": -13.63, "lower_mark_eV": -13.7, "upper_mark_eV": -13.1}, "Pd 4d": {"electrons_per_atom": 9.4, "centre_eV": -2.92, "lower_mark_eV": -4.0, "upper_mark_eV": -2.0}, "In 5s": {"electrons_per_atom": 1.3, "centre_eV": -5.53, "lower_mark_eV": -7.2, "upper_mark_eV": -1.5}, "In 5p": {"electrons_per_atom": 2.2, "centre_eV": -2.33, "lower_mark_eV": -6.1, "upper_mark_eV": -0.2}}, "states_at_the_fermi_level_per_eV_per_atom": 0.47, "mean_states_per_eV_per_atom_in_ranges_from_the_fermi_level": {"−1.5 to 0 eV": 0.45, "−0.3 to 0 eV": 0.57, "0 to 0.3 eV": 0.46, "0 to 1.5 eV": 0.53}, "shares_at_the_fermi_level_percent": {"In 5p": 52, "Ba 5d": 21, "Pd 4d": 15, "In 5s": 4, "the rest": 8}, "states_at_the_fermi_level_per_eV_per_atom_of_its_element": {"Ba 5d": 0.49, "Pd 4d": 0.18, "In 5s": 0.048, "In 5p": 0.62}}, "structure": {"cell": {"a": 4.796, "c": 21.566}, "sites": [["Ba", "4e", 0, 0, 0.1317], ["Pd", "4d", 0, 0.5, 0.25], ["Pd", "4e", 0, 0, 0.4345], ["In", "4c", 0, 0.5, 0], ["In", "4e", 0, 0, 0.3083]], "relaxed_in": "r²SCAN", "starting_structure": "a calculated one from the Alexandria database"}, "ground_state": {"method": "r²SCAN", "program": "our DFT code", "energy_above_hull_meV_per_atom": 33, "magnetic_order": "none"}, "notes_on_the_results": {"notes": ["Within 1.5 eV of the Fermi level the density of states, per eV and atom and averaged over about 0.1 eV, is highest (0.61) at +0.55 eV. Within 1.5 eV of the Fermi level it is lowest (0.30) at −1.00 eV.", "The remaining notes are on the crystal's structure and ground state.", "Another structure of this formula, one from Alexandria in space group P4/nmm, lies 15 meV per atom below the crystal."]}, "run_times": {"this_property": ["Our DFT code, r²SCAN single point with density of states, 2 runs (10 atoms, 8×8×8 k-mesh, 14×14×14 k-mesh for the density of states): 25 to 33 s each on 16 vCPUs (AMD EPYC).", "Of these, the runs added for the analysis of the shells (methods run: r²SCAN) used 8.8 vCPU-minutes.", "Of these, the runs added for the analysis of the Fermi level (methods run: r²SCAN) used 6.7 vCPU-minutes.", "A calculation may also rest on runs that weren't added for it."]}}